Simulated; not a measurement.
{"fragment": "Ti(CH3)Cl3", "formula": "TiCH3Cl3", "face": "Ti₅Si₃(0001)", "about": "Part of a network of reactions for the thermal atomic layer deposition of Ti5Si3 on itself. The slab was cut from the crystal at rev-vdW-DF2's lattice (a = 7.444, c = 5.105 Å), and is 7.7 Å thick, with its lowest 53% of atoms held and Si and Ti outermost. In rev-vdW-DF2 it had the lowest surface energy of 13 endings of 3 low-index faces that aren't polar, each in its smallest cell, at chemical potentials midway between those of the film's equilibria with its two neighbouring solids. It's a magnet in rev-vdW-DF2, with up to 0.3 μB on an atom, and the learned potentials that proposed its structures take no spin. In rev-vdW-DF2's tests of this slab with Cl, CO and an adatom, a finer k-mesh than the energies' moved an energy of adsorption by up to 0.005 eV (0.2%), and more held layers by 0.08 eV (3.8%), where the percentages are of those energies' mean size. The moments lie in the slab's held underside, and the calculated crystal has none. They vary by a few μB a cell with the method and the k-mesh, at little cost in energy. r²SCAN+rVV10 would make the clean slab a stronger magnet, and 10 meV an atom lower than without spin, but that state isn't used.", "method": "Plane-wave PAW DFT. rev-vdW-DF2 made the structures and vibrations, from starts that learned potentials proposed, and r²SCAN+rVV10, optB88-vdW and RPBE are single points on those structures. optB88-vdW is close kin to rev-vdW-DF2, so their agreement shows little, and RPBE has no dispersion, so it binds large fragments too weakly. A star marks what is adsorbed. Each fragment is alone in its cell on a clean face, where a film that grows is crowded and rough. Energies are electronic, with no zero-point energy unless they say so. The slab is Ti54Si36, with its lowest 48 atoms held, in a cell of 1.44 nm² by 25 Å, with a dipole correction. Its k-mesh is 2×2 shifted for structures and 3×3 shifted for energies, which are extrapolated from a Gaussian smearing of 0.2 eV. Each energy had a search for lower electronic states. rev-vdW-DF2's also tested for a magnet, and the other methods have spin only where it found one. Free molecules and solids were relaxed in rev-vdW-DF2 too, in cells and meshes of their own, and each method has one cutoff for them and the slab. Atoms count as bonded within 1.22 times the sum of their covalent radii plus 0.1 Å, and hollows of different stacking aren't told apart. Wavenumbers are with the slab held still, so by the reduced mass the stretch of a bond to one of its atoms is too low, by up to about half where that atom is much the lighter.", "search": "The learned potential PET-MAD relaxed 112 starts, which were made by bringing the free molecule down onto the face, and as that could put its centre on the slab, 72 more that were docked. It then tried 96 changes to the lowest. Another learned potential relaxed 144 more starts. DFT relaxed 5 of the proposed structures.", "known_errors": ["Against 9 binding energies of H, O and small molecules on Ru, Rh and Ir, derived from measurements, the mean absolute error was 0.33 eV (29% of the mean size) in rev-vdW-DF2, 0.49 (43%) in r²SCAN+rVV10, 0.33 (29%) in optB88-vdW and 0.29 (25%) in RPBE. In rev-vdW-DF2, all of them were too strong. RPBE's error is mostly that of NH₃ and two alkanes, which it binds too weakly or not at all. In rev-vdW-DF2, 7 differences between them of over 0.2 eV (0.61 on average) were 25% off, and 100% had the right sign. So rev-vdW-DF2 missed our pass mark (0.2 eV and 25%, with differences under 50% off and 85% right in sign). Trends between faces are barely tested. No measured case had a halogen, a precursor or a large ligand, or was on Mo or a compound.", "In all 26 whole reactions that were checked against tabulated enthalpies (of metal halides, carbonyls and RuO₄), all four methods put the way from the gaseous precursor to the film too far uphill, by a mean 1.6 to 1.9 eV a molecule (47% to 57% of the mean size). Their spread doesn't show this error, and how it's shared among the steps is unknown.", "A random 75 early fragments were searched again, about three times as hard and from another seed. In rev-vdW-DF2 that found a state over 0.1 eV lower (3% of a mean formation energy) in 6 of them, by at most 0.8 eV. The larger ones among them had had about 50 to 65 starts on PET-MAD, where later ones have 112."], "first_starts_that_became_something_else_on_PET-MAD": {"Ti(CH3)Cl2* + Cl*": 39}, "adsorption_energy_eV": {"reaction": "Ti(CH3)Cl3(g) → Ti(CH3)Cl3*", "rev-vdW-DF2": -2.87, "r²SCAN+rVV10": -3.0, "optB88-vdW": -2.83, "RPBE": -1.39, "range": "1.61 eV, 64% of their mean size (0.17 eV without RPBE)", "signs": "agree"}, "formation_energy_eV": {"reaction": "Ti(solid) + CH4(g) + 3 HCl(g) → Ti(CH3)Cl3* + 2 H2(g)", "rev-vdW-DF2": -5.8, "r²SCAN+rVV10": -6.16, "optB88-vdW": -6.0, "RPBE": -4.21, "range": "1.95 eV, 35% of their mean size (0.36 eV without RPBE)", "signs": "agree"}, "desorption": {"about": "Whole, by detailed balance with an ideal gas, assuming that every collision sticks with no barrier, on 15 sites a nm². It may react sooner. The adsorbate's atoms vibrate harmonically on a rigid slab, with imaginary modes and those under 50 cm⁻¹ raised to that, which understates the entropy of what is loosely bound.", "°C": [200, 300, 400], "rev-vdW-DF2_zero_point_change_on_adsorbing_eV": 0.06, "free_energy_of_adsorption_at_10_Pa_eV": {"rev-vdW-DF2": [-1.41, -1.13, -0.84], "r²SCAN+rVV10": [-1.55, -1.26, -0.98], "optB88-vdW": [-1.37, -1.08, -0.8], "RPBE": [0.07, 0.35, 0.64]}, "log10_rate_constant_per_s": {"rev-vdW-DF2": [-11.3, -6.2, -2.6], "r²SCAN+rVV10": [-12.7, -7.4, -3.6], "optB88-vdW": [-10.8, -5.8, -2.3], "RPBE": [4.5, 6.9, 8.5], "range": [17.2, 14.3, 12.1], "range_without_RPBE": [1.9, 1.6, 1.3]}}, "in_rev-vdW-DF2": {"bonded": "Ti to 3 Si and 4 Ti; Cl to 1 Ti (×3)", "bonds_to_the_slab_Å": {"Ti1–Ti(s)": [2.96, 3.33, 3.33, 3.33], "Ti1–Si(s)": [2.98, 2.98, 2.98], "Cl6–Ti(s)": [2.37], "Cl7–Ti(s)": [2.37], "Cl8–Ti(s)": [2.37]}, "own_bonds_Å": {"Ti1–C2": 2.17, "C2–H3": 1.1, "C2–H4": 1.1, "C2–H5": 1.1, "Ti1–Cl6": 2.46, "Ti1–Cl7": 2.46, "Ti1–Cl8": 2.46}, "bader_charge_e": -0.64, "bader_charges_e": {"Ti1": 1.58, "C2": -0.33, "H3": -0.0, "H4": -0.0, "H5": -0.0, "Cl6": -0.63, "Cl7": -0.63, "Cl8": -0.63}, "work_function_eV": {"clean": 4.54, "with_it": 4.8}, "d_band_centre_of_the_bonded_atoms_when_clean_eV": 1.02, "moment_of_the_cell_μB": {"clean": 2.07, "with_it": 1.99}, "largest_move_of_a_slab_atom_Å": 0.2, "wavenumbers_cm-1": "69 74 75 77 80 133 186 187 188 245 246 280 294 295 346 441 628 629 1114 1392 1393 2928 3027 3028", "poses_and_their_eV_above_it_on_the_structures_mesh": [["Ti to 3 Si and 4 Ti; Cl to 1 Ti (×3)", 0.0], ["Ti to 1 Si and 2 Ti; C to 3 Ti; H to 1 Ti (×2); Cl to 1 Ti (×3)", 0.12], ["Ti to 1 Si and 2 Ti; Cl to 1 Ti (×3)", 0.2], ["Ti to 2 Si and 3 Ti; C to 1 Ti; H to 1 Ti; Cl to 1 Ti (×2)", 0.27]], "structure_Å": "Ti1 0.00 0.00 1.77; C2 0.00 0.00 3.94; H3 0.12 1.03 4.30; H4 0.83 -0.63 4.30; H5 -0.96 -0.41 4.30; Cl6 2.19 0.96 2.32; Cl7 -0.26 -2.38 2.32; Cl8 -1.93 1.43 2.32; Ti(s) 0.00 0.00 -1.19; Ti(s) -2.16 1.82 -0.01; Ti(s) 2.65 0.97 -0.01; Ti(s) -0.49 -2.78 -0.01; Si(s) -2.15 -0.85 -0.11; Si(s) 0.34 2.29 -0.12; Si(s) 1.81 -1.44 -0.11"}, "doubts": ["Some of these results are doubtful; see the notes after them."], "notes_on_the_results": {"doubts": ["It has no spin in r²SCAN+rVV10, which would make the slab a stronger magnet. Its energy includes rev-vdW-DF2's change with spin less the clean slab's, of -0.03 eV.", "It had the program's warning on its electronic state: unconfirmed state.", "In DFT 1 of its 5 starts didn't stay whole, and the lowest of those became Ti(CH3)Cl2* + Cl*, so this minimum may be a high and short-lived one, whose energy is no guide to how strongly the face binds it."]}, "run_times": ["a search for a fragment's poses with the learned potential PET-MAD (98 atoms): 937 s on 16 vCPUs (Intel Xeon).", "relaxations with a learned potential, and not DFT (98 atoms): 32 s on one shared H100.", "rev-vdW-DF2 relaxation of a slab, 6 runs (90 to 98 atoms): 360 to 2,253 s each on 16 vCPUs (AMD EPYC, Intel Xeon).", "rev-vdW-DF2 single point on a slab, with a search for lower electronic states, 5 runs (90 to 98 atoms): 38 to 9,352 s each on 16 vCPUs (AMD EPYC, Intel Xeon).", "r²SCAN+rVV10 single point on a slab, with a search for lower electronic states, 2 runs (90 to 98 atoms): 280 to 334 s each on 16 vCPUs (AMD EPYC, Intel Xeon).", "optB88-vdW single point on a slab, with a search for lower electronic states, 2 runs (90 to 98 atoms): 889 to 5,392 s each on 16 vCPUs (AMD EPYC, Intel Xeon).", "RPBE single point on a slab, with a search for lower electronic states, 2 runs (90 to 98 atoms): 1,025 to 1,175 s each on 16 vCPUs (AMD EPYC).", "rev-vdW-DF2 force constants of an adsorbate by finite differences in the DFT code, 2 runs (98 atoms): 1,234 to 1,247 s each on 16 vCPUs (Intel Xeon)."]}